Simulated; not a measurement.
{"formula": "Rb4PaNp3Te8", "space_group": "R-3m", "property": "Bader charges", "method": {"name": "r²SCAN+rVV10, with Bader's analysis of the density", "program": "our DFT code", "known_error": "In our tests on over 100 crystals, our DFT code's and VASP's mean charges of an element differed by 0.01 e in the median, and by about 0.3 e at most, in perchlorates, where our DFT code's match a calculation with all the electrons."}, "notes": ["A Bader charge is not an oxidation state: in a salt it's usually smaller, and in an alloy it also counts how the atoms share the space.", "Our own script averages the atoms' charges, and gives any maximum of the density on a bond between two like atoms of a non-metal or metalloid to those atoms.", "Electrons between the atoms, as in an electride, count as an atom's unless the density has a maximum there.", "The values leave out spin–orbit coupling.", "The remaining notes are on the crystal's structure and ground state.", "Few compounds of Pa have been made, so a missing competing phase is likelier than usual.", "A partly filled 5f shell has several states in r²SCAN, and a calculation can end in one that is up to 0.1 eV per atom above the lowest, with another gap and another ranking of the magnetic orders. In our tests, r²SCAN's volumes for metals with moments on uranium, plutonium or americium ran from 6% too small to 15% too large.", "The ground state's moments on protactinium and neptunium are the spins alone, without the orbital moments that spin–orbit coupling brings. The real moments on protactinium and neptunium, and their order, may be quite different, and in many such metals they vanish.", "r²SCAN+rVV10 can give a metal moments that are too large, or that the real one lacks, and can choose the wrong order."], "caution": "The crystal's structure or ground state is in some doubt; see the notes after the results.", "values": {"mean_charges_e": {"Rb": 0.77, "Pa": 1.84, "Np": 1.65, "Te": -1.23}, "mean_basin_volumes_Å3": {"Rb": 29.7, "Pa": 24.5, "Np": 24.4, "Te": 49.6}}, "structure": {"cell": {"a": 9.136, "c": 25.44}, "sites": [["Rb", "3a", 0, 0, 0], ["Rb", "9e", 0.5, 0, 0], ["Pa", "3b", 0, 0, 0.5], ["Np", "9d", 0.5, 0, 0.5], ["Te", "6c", 0, 0, 0.2361], ["Te", "18h", 0.1651, 0.8349, 0.5691]], "relaxed_in": "r²SCAN+rVV10", "starting_structure": "a calculated one from the Alexandria database"}, "ground_state": {"method": "r²SCAN+rVV10", "program": "our DFT code", "energy_above_hull_meV_per_atom": 9, "magnetic_order": "ferromagnetic", "kind_of_order_is_decided_in_this_method": false}, "notes_on_the_results": {"notes": ["The remaining notes are on the crystal's structure and ground state.", "The magnetic order is undecided, since the lowest states are too close to rank with confidence.", "The ground state's Fermi level lies about 0.3 eV above a gap of about 0.8 eV, with 2 electrons between them for every 16 atoms. DFT can miss strong correlation in the 5f bands of protactinium and neptunium, so the real states at the Fermi level may be quite different.", "Spin–orbit coupling takes the ground state's density of states at the Fermi level from 0.24 to 0.38 per eV per atom."]}, "run_times": {"this_property": ["Our DFT code, r²SCAN+rVV10 single point with Bader charges (16 atoms, 8×8×8 k-mesh, spin-polarised): 5.2 min on 32 vCPUs (Intel Xeon)."]}}